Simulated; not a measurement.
{"formula": "Na2HfSnSe4", "space_group": "P2/m", "property": "electric field gradients and quadrupole couplings", "method": {"name": "r²SCAN+rVV10", "program": "dft", "known_error": "In our tests on 74 crystals, 83 quadrupole couplings of various elements lay typically 10% from the measured ones, and within 25% four times in five, though small ones can be far off."}, "notes": ["The gradients are for atoms at rest. Vzz is the tensor's principal value of largest size. A coupling is the size of eQVzz/h, for the isotope's tabulated quadrupole moment Q (Stone, IAEA, INDC(NDS)-0833, 2021). A site's number counts its element's sites in the structure's order.", "Spin–orbit coupling is left out, which can move the gradients at and beside Hf and Sn. In our tests it moved some heavy elements' by next to nothing, and Bi's in Bi₂Se₃ by over half."], "caution": "Some of these results are doubtful; see the notes after them.", "structure": {"cell": {"a": 7.117, "b": 3.995, "c": 7.219, "beta": 108.12}, "sites": [["Na", "1a", 0, 0, 0], ["Na", "1f", 0, 0.5, 0.5], ["Hf", "1e", 0.5, 0.5, 0], ["Sn", "1g", 0.5, 0, 0.5], ["Se", "2m", 0.2786, 0, 0.7786], ["Se", "2n", 0.2704, 0.5, 0.229]], "relaxed_in": "r²SCAN+rVV10", "starting_structure": "a calculated one from the Alexandria database"}, "values": {"sites": {"Na1": {"Vzz_1e21_V_per_m2": 0.23, "asymmetry": 1.0, "isotope": "23Na", "quadrupole_coupling_size_MHz": 0.584, "highest_NQR_line_MHz": 0.337}, "Na2": {"Vzz_1e21_V_per_m2": -0.15, "asymmetry": 1.0, "isotope": "23Na", "quadrupole_coupling_size_MHz": 0.372, "highest_NQR_line_MHz": 0.214}, "Hf": {"Vzz_1e21_V_per_m2": -16.1, "asymmetry": 0.16, "isotope": "177Hf", "quadrupole_coupling_size_MHz": 1311, "highest_NQR_line_MHz": 280}, "Sn": {"Vzz_1e21_V_per_m2": 2.5, "asymmetry": 0.07}, "Se1": {"Vzz_1e21_V_per_m2": -3.85, "asymmetry": 0.11}, "Se2": {"Vzz_1e21_V_per_m2": 4.78, "asymmetry": 0.84}}}, "ground_state": {"method": "r²SCAN+rVV10", "program": "dft", "energy_above_hull_meV_per_atom": 46, "magnetic_order": "none"}, "notes_on_the_results": {"notes": ["At Hf, Sn, Se1 and Se2, a coarser mesh of k-points may change the gradient by up to a quarter, or by 0.04 × 10²¹ V/m² where it is small.", "Where the asymmetry is near 1, Vzz's sign and axis say little.", "The remaining notes are on the crystal's structure and ground state.", "The ground state's bands, in r²SCAN+rVV10, touch or overlap only slightly, and that functional can close a real gap."]}, "run_times": {"this_property": ["r²SCAN+rVV10 single point with electric field gradients, 2 runs (8 atoms): 39 s (960 k-points) and 51 s (2,160 k-points) on 16 vCPUs (Intel Xeon)."]}}